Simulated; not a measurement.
{"formula": "In6TeO12", "space_group": "R-3", "property": "Bader charges", "method": {"name": "r²SCAN, with Bader's analysis of the density", "program": "our DFT code", "known_error": "In our tests on over 100 crystals, our DFT code's and VASP's mean charges of an element differed by 0.01 e in the median, and by about 0.3 e at most, in perchlorates, where our DFT code's match a calculation with all the electrons."}, "notes": ["A Bader charge is not an oxidation state: in a salt it's usually smaller, and in an alloy it also counts how the atoms share the space.", "Our own script averages the atoms' charges, and gives any maximum of the density on a bond between two like atoms of a non-metal or metalloid to those atoms.", "The values leave out spin–orbit coupling.", "The remaining notes are on the crystal's structure and ground state.", "The gap of an oxide of Zn, Cd, In or tetravalent Sn in r²SCAN is often half the real one."], "values": {"mean_charges_e": {"In": 2.0, "Te": 3.43, "O": -1.28}, "mean_basin_volumes_Å3": {"In": 11.8, "Te": 8.6, "O": 12.9}}, "structure": {"cell": {"a": 9.48, "c": 9.016}, "sites": [["In", "18f", 0.0361, 0.2507, 0.6447], ["Te", "3a", 0, 0, 0], ["O", "18f", 0.0221, 0.2207, 0.3963], ["O", "18f", 0.0272, 0.1839, 0.8842]], "relaxed_in": "r²SCAN", "starting_structure": "a calculated one from the Materials Project"}, "ground_state": {"method": "r²SCAN", "program": "our DFT code", "energy_above_hull_meV_per_atom": 4, "magnetic_order": "none"}, "run_times": {"this_property": ["Our DFT code, r²SCAN single point with Bader charges (19 atoms, 160 k-points): 20 s on 4 vCPUs (Intel Xeon)."]}}